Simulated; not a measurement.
{"formula": "MgZn2MoN4", "space_group": "I-42m", "property": "electronic permittivity and Born charges", "method": {"name": "HSE06 perturbation theory, with the ions held, on the structure from r²SCAN", "program": "dft", "known_error": "In our tests of HSE06 on 19 crystals without moments, the electronic permittivity was typically 2% from the measured one, and at worst 35% too low."}, "notes": ["The indices and the reflectance, at normal incidence, hold well below the gap and above the vibrations, and the polarisability is by Clausius and Mossotti's relation. A single permittivity is a mean over directions, and the single index and the reflectance follow from the mean electronic permittivity. The principal indices are listed lowest first, and the birefringence is their spread.", "Tensors have x along a and y in the plane of a and b, and a Born tensor is that of the atom at its site's listed position, with a row for each direction of the field.", "The structure's stability wasn't tested in HSE06.", "The remaining notes are on the crystal's structure and ground state.", "The gap in r²SCAN is typically 20 to 30% too narrow, by our tests."], "values": {"electronic_permittivity": 5.94, "refractive_index": 2.44, "principal_refractive_indices": [2.383, 2.383, 2.542], "birefringence": 0.16, "reflectance_below_the_gap": 0.175, "electronic_polarisability_Å3_per_formula_unit": 14.6, "electronic_permittivity_tensor": [[5.68, 0, 0], [0, 5.68, 0], [0, 0, 6.46]], "born_charges_e": [{"site": "Mg", "mean": 2.2, "tensor": [[2.67, 0, 0], [0, 2.67, 0], [0, 0, 1.26]]}, {"site": "Zn", "mean": 2.23, "tensor": [[1.98, 0.6, 0], [-0.6, 1.98, 0], [0, 0, 2.74]]}, {"site": "Mo", "mean": 4.16, "tensor": [[3.89, 0, 0], [0, 3.89, 0], [0, 0, 4.69]]}, {"site": "N", "mean": -2.7, "tensor": [[-2.63, -0.77, 1.1], [-0.77, -2.63, 1.1], [1.17, 1.17, -2.86]]}]}, "structure": {"cell": {"a": 4.69, "c": 8.945}, "sites": [["Mg", "2a", 0, 0, 0], ["Zn", "4d", 0, 0.5, 0.25], ["Mo", "2b", 0, 0, 0.5], ["N", "8i", 0.23, 0.23, 0.3803]], "relaxed_in": "r²SCAN", "starting_structure": "a calculated one from the Alexandria database"}, "ground_state": {"method": "r²SCAN", "program": "dft", "energy_above_hull_meV_per_atom": 12, "magnetic_order": "none"}, "run_times": {"this_property": ["HSE06 single point (8 atoms, 75 k-points): 13 s on 16 vCPUs (Intel Xeon).", "HSE06 DFPT permittivity and Born charges with their ground state (8 atoms, 75 k-points, further k-points of its own for the field's response): 61 s on 16 vCPUs (Intel Xeon).", "Together these used 20 vCPU-minutes."]}}